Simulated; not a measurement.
{"material": "amorphous Sn₄₁In₃₄Ga₂₅ oxide", "family": "amorphous oxide semiconductors", "design": {"base": "Sn", "second": "In", "second_percent": 34, "third": "Ga", "third_percent": 25, "fourth": null, "fourth_percent": 0}, "nominal_atomic_percent": {"Ga": 9.24, "In": 12.57, "O": 63.03, "Sn": 15.16}, "method": "The learned potential PET-MAD-S 1.6 cooled 6 melts of about 100 atoms (starting temperature 3400 to 3900 K) at 75 to 86 K/ps, with its pressure corrected to DFT's, to 45% of their starting temperature, and then to 300 K in a few ps. r²SCAN+rVV10 then relaxed each glass's atoms and volume at 0 K. Springs kept the hot anions from pairing. So fast a quench leaves more disorder than a real glass has, and the composition may really crystallise or unmix. VASP then calculated the cells in r²SCAN+rVV10 at one k-point, without spin. A cell counts as relaxed if no force is over 0.15 eV/Å. A learned potential proposes how the ions follow a strain or a field, and directions in which it slides are pinned. That can leave one cell's modulus a fifth too high. The moduli are Voigt's averages, an upper bound. Neighbours are counted within 1.32 times the cation's usual distance to its three nearest anions, and their means are over the cations. The mean bond length averages each kind of bond's median. The formation energy is from the elements' crystals and molecules, whose runs had their own cutoff and k-meshes, with no correction. The electrons' responses are plain r²SCAN's. ε∞ is from our DFT code, by perturbation theory on a 3×3×3 mesh, with the cells as VASP had relaxed them. The ions' part of κ is VASP's, with Born charges from a finite field at one k-point. The spectrum is VASP's, of independent electrons on a 3×3×3 mesh, with the empty bands raised by HSE06's shift. Tauc's line is fitted where α is 30,000 to 200,000 per cm, and no gap is given where it ends well below the cells' lowest transitions. The index is at 633 nm, from our DFT code's ε∞, with that spectrum's dispersion.", "check_against_measurements": {"summary": "Against measurements on dense films and bulk glasses of oxides and oxynitrides, this method's mean error, and its root-mean-square error in a change, were: density 1% low and 5% (45 cases); Young's modulus 18% low and 21% (29 cases); index 1% high and 3% (34 cases); dielectric constant κ 3% low and 37% (76 cases); Tauc gap 13% low and 23% (31 cases, and 1 with no value). Over amorphous materials of all sorts, they were 1% high and 2% for 50 bond lengths, and 1% high and 13% for 53 coordination numbers. No formation energy or thermal conductivity was compared. Those cases had ε∞ from VASP's finite field at one k-point, so the index and κ with our DFT code's ε∞ haven't been compared with measurements.", "properties": {"density": {"bar": "met", "least_change_taken_as_resolved": "12%"}, "Young's modulus": {"bar": "missed, with an error in a change of 21% (23% among films), against a bar of 11% and 64% for predicting no change", "least_change_taken_as_resolved": "26%"}, "refractive index": {"bar": "missed, with an error in a change of 4.1% among films, against a bar of 3.5% and 19% for predicting no change", "least_change_taken_as_resolved": "7%"}, "dielectric constant κ": {"bar": "missed, with an error in a change of 37% (45% among films), against a bar of 15% and 90% for predicting no change", "least_change_taken_as_resolved": "57%"}, "mean bond length": {"bar": "missed, with an error in a change of 2.7% among films, against a bar of 2% and 22% for predicting no change", "least_change_taken_as_resolved": "4%"}, "mean coordination number": {"bar": "missed, with an error in a change of 13% (15% among films), against a bar of 10% and 69% for predicting no change", "least_change_taken_as_resolved": "17%"}}}, "density_g_per_cm3": {"mean": 6.355, "standard_error": 0.027, "cells": 6}, "youngs_modulus_gpa": {"mean": 114.401, "standard_error": 3.781, "cells": 6}, "refractive_index": {"mean": 2.109, "standard_error": 0.009, "cells": 4}, "static_dielectric_constant": {"mean": 13.883, "standard_error": 0.244, "cells": 4}, "mean_coordination": {"mean": 5.462, "standard_error": 0.032, "cells": 6}, "mean_bond_length_angstrom": {"mean": 2.059, "standard_error": 0.005, "cells": 6}, "formation_energy_ev_per_atom": {"mean": -1.818, "standard_error": 0.007, "cells": 6}, "reuss_lower_bound_on_youngs_modulus_gpa": 104.432, "neighbours": {"Ga": {"O": {"number": 4.643, "median_distance_angstrom": 1.898}}, "In": {"O": {"number": 5.697, "median_distance_angstrom": 2.158}}, "O": {"Ga": {"number": 0.684, "median_distance_angstrom": 1.898}, "In": {"number": 1.139, "median_distance_angstrom": 2.158}, "Sn": {"number": 1.382, "median_distance_angstrom": 2.057}}, "Sn": {"O": {"number": 5.769, "median_distance_angstrom": 2.057}}}, "notes_on_the_results": {"remarks": ["HSE06's highest filled and lowest empty levels at Γ, which may be a defect's, lie 2.28, 2.21, 2.29, 2.35 eV apart in the cells. It puts the six levels on each side of the gap 1.12 eV further apart, on average, than r²SCAN does.", "No Tauc gap is given, since the fitted line ends below the cells' lowest transitions.", "The cells' own indices are 2.084, 2.128, 2.116, 2.110, and those cells' mean density is 6.372 g/cm³."]}, "run_times": ["r²SCAN response to a field in our DFT code, 4 runs (100 to 103 atoms): 27 to 32 s each on one H100."]}